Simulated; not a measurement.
{"formula": "LaAu2Sn2", "space_group": "P2_1/m", "property": "optical response and colour of a metal", "method": {"name": "r²SCAN", "program": "dft", "known_error": "In our tests on 21 metals, its reflectance near 633 nm missed the measured one by 4 percentage points in the median, but by 19 to 28 in copper, TiN and AuAl₂, and in an earlier test by 38 in VN."}, "notes": ["The spectrum is that of independent particles, without local fields or spin–orbit coupling. The free electrons' damping isn't calculated, but taken as 0.1 eV. The transitions between bands are smeared by 0.1 eV, and their lifetimes, which would smooth peaks and dips, are left out.", "A reflectance is a flat surface's at normal incidence, and the colour is that of its mirror reflection in daylight. They and ε are means over polarisations. The film is free-standing and has that mean ε, and the sunlight is AM1.5G. The sphere is far smaller than the wavelength, and a value for a range is a mean over photon energy.", "r²SCAN puts the filled d bands of Au too high, so any transitions from them begin too low, in a true metal by some tenths of an eV. r²SCAN misplaces the f levels of La, so the transitions from or to them are unreliable.", "The lowest plasmon is taken as the first energy at which ε₁ rises through zero with an ε₂ under 2, or under 5 if that zero is sharp. The strongest peak of energy loss can lie far higher. Over 8 eV ε₁ often grazes zero, so the plasmon can be many eV wide, and another zero could have counted. Its energy hasn't been tested against measurement."], "values": {"unscreened_plasma_energy_of_free_electrons_eV": 3.86, "least_unscreened_plasma_energy_over_polarisations_eV": 3.55, "polarisation_of_plasmon_and_onset": "in the direction in which the crystal conducts best", "lowest_plasmon_eV": 11.84, "interband_onset_eV": null, "reflectance_percent": {"450 nm": 55, "550 nm": 57, "633 nm": 55, "650 nm": 55}, "permittivity_at_633_nm": {"ε1": 0.63, "ε2": 22}, "interband_ε2": {"0.5 eV": 78, "0.75 eV": 41, "1 eV": 30, "1.25 eV": 26, "1.5 eV": 23, "2 eV": 22, "3 eV": 14, "5 eV": 6.8}, "colour_CIELAB": {"L*": 80, "a*": -2, "b*": 1, "C*": 2}, "sunlight_absorbed_by_an_opaque_piece_percent": 41, "daylight_through_a_10_nm_film_percent": 21, "width_of_hyperbolic_range_eV": 0.0, "absorption_of_a_small_sphere_in_water_um2_per_um3": {"400 to 700 nm": 15, "700 to 1350 nm": 5.6}, "mean_interband_ε2_from_800_to_2500_nm": 36}, "structure": {"cell": {"a": 4.692, "b": 4.7, "c": 11.116, "beta": 91.18}, "sites": [["La", "2e", 0.2433, 0.25, 0.2382], ["Au", "2e", 0.198, 0.25, 0.6377], ["Au", "2e", 0.8038, 0.25, 0.0058], ["Sn", "2e", 0.3009, 0.25, 0.8736], ["Sn", "2e", 0.7179, 0.25, 0.495]], "relaxed_in": "r²SCAN", "starting_structure": "a calculated one from the Alexandria database"}, "ground_state": {"method": "r²SCAN", "program": "dft", "energy_above_hull_meV_per_atom": 0, "magnetic_order": "none"}, "notes_on_the_results": {"notes": ["The free electrons' plasma energy is 3.86 eV (4.1 along b, 3.9 at 26° from a and 3.5 at 25° from c). The plasmon is given for light polarised in the direction in which the crystal conducts best. With the transitions between bands, the lowest plasmon lies at 11.84 eV, where that polarisation's ε₁ rises through zero and ε₂, with the free electrons' part, is 1.0.", "For light polarised in the direction in which the crystal conducts best, the ε₂ of the transitions between bands is already over 1 at 0.3 eV, the lowest energy that is looked at, so no onset is given. A clear window, in which it stays under 1 just above the plasmon, is looked for only where the plasmon lies under 5 eV.", "At 633 nm, by axis, ε is −2.0 + 22i along b, 1.8 + 23i along a and 2.1 + 21i perpendicular to the ab plane. Depending on the polarisation, the reflectance runs from 52 to 57%, a contrast of 5 points.", "The absorption of a small sphere of it in water has no strong, clear peak between 0.5 and 5 eV, but rises to 78 μm² per μm³ by 5 eV. The sphere's plasmon needs ε₁ near −3.5 and a small ε₂.", "From 1.11 eV to 2.29 eV, ε₁ is negative for one polarisation and positive for another. But to count as hyperbolic it has to be larger in size than ε₂ in both, and no such range is 0.05 eV wide. Within that stretch it comes nearest at 1.36 eV, where ε is −7.7 + 25i along b and 5.0 + 21i along c."]}, "run_times": {"this_property": ["r²SCAN single point with independent-particle optics (10 atoms, 252 k-points, 126-point k-mesh for the optics, 171 bands, k·p interpolation between the k-points): 47 s on 16 vCPUs (AMD EPYC)."]}}